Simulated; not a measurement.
{"formula": "Zn2O(SO4)", "space_group": "C2/m", "property": "electric field gradients and quadrupole couplings", "method": {"name": "r²SCAN", "program": "dft", "known_error": "In our tests on 74 crystals, 83 quadrupole couplings of various elements lay typically 10% from the measured ones, and within 25% four times in five, though small ones can be far off."}, "notes": ["The gradients are for atoms at rest. Vzz is the tensor's principal value of largest size. A coupling is the size of eQVzz/h, for the isotope's tabulated quadrupole moment Q (Stone, IAEA, INDC(NDS)-0833, 2021). A site's number counts its element's sites in the structure's order.", "The remaining notes are on the crystal's structure and ground state.", "The gap in r²SCAN is typically 20 to 30% too narrow, by our tests."], "structure": {"cell": {"a": 9.685, "b": 6.172, "c": 7.626, "beta": 119.27}, "sites": [["Zn", "4e", 0.25, 0.25, 0], ["Zn", "4i", 0.0718, 0, 0.2184], ["S", "4i", 0.3886, 0, 0.6877], ["O", "4i", 0.1539, 0, 0.0294], ["O", "4i", 0.2811, 0, 0.4711], ["O", "4i", 0.3023, 0, 0.8028], ["O", "8j", -0.006, 0.3058, 0.7433]], "relaxed_in": "r²SCAN", "starting_structure": "a calculated one from the Open Quantum Materials Database"}, "values": {"sites": {"Zn1": {"Vzz_1e21_V_per_m2": -16.4, "asymmetry": 0.15, "Vzz_axis": "towards a neighbouring O", "isotope": "67Zn", "quadrupole_coupling_size_MHz": 48.3, "highest_NQR_line_MHz": 14.4}, "Zn2": {"Vzz_1e21_V_per_m2": -2.46, "asymmetry": 0.78, "Vzz_axis": "towards a neighbouring O", "isotope": "67Zn", "quadrupole_coupling_size_MHz": 7.27, "highest_NQR_line_MHz": 2.0}, "S": {"Vzz_1e21_V_per_m2": -0.97, "asymmetry": 0.5, "isotope": "33S", "quadrupole_coupling_size_MHz": 1.62, "highest_NQR_line_MHz": 0.844}, "O1": {"Vzz_1e21_V_per_m2": -3.49, "asymmetry": 0.39, "isotope": "17O", "quadrupole_coupling_size_MHz": 2.16, "highest_NQR_line_MHz": 0.631}, "O2": {"Vzz_1e21_V_per_m2": 14.9, "asymmetry": 0.02, "isotope": "17O", "quadrupole_coupling_size_MHz": 9.22, "highest_NQR_line_MHz": 2.76}, "O3": {"Vzz_1e21_V_per_m2": 13.9, "asymmetry": 0.22, "isotope": "17O", "quadrupole_coupling_size_MHz": 8.58, "highest_NQR_line_MHz": 2.55}, "O4": {"Vzz_1e21_V_per_m2": 14.2, "asymmetry": 0.33, "isotope": "17O", "quadrupole_coupling_size_MHz": 8.79, "highest_NQR_line_MHz": 2.58}}}, "ground_state": {"method": "r²SCAN", "program": "dft", "energy_above_hull_meV_per_atom": 14, "magnetic_order": "none"}, "run_times": {"this_property": ["r²SCAN single point with electric field gradients (16 atoms, 192 k-points): 6 s on 16 vCPUs (AMD EPYC)."]}}